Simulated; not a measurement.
{"formula": "Zn2CrSbO6", "space_group": "P2_1/m", "property": "magnetic ground state among collinear orders", "method": {"name": "r²SCAN+U (U = 1 eV on Cr)", "program": "dft", "known_error": "On oxides and halides with a U in our tests, it told rightly whether a magnet has a net moment or is an antiferromagnet in 158 of 184, missed measured ordered moments by 0.3 μB on average, and gave an order to 10 of 11 that really have none. Its competing phases and elements may have used any of our builds. Put on one zero, their energies agreed within 0.13 meV per atom in nine of ten, but about one magnetic run in fifty ended in another state."}, "notes": ["The moments are spins alone, and a site's is that within a sphere whose radius is about 0.4 of its atom's shortest bond.", "The values with spin–orbit coupling rest on a further run, with no atom moved and the spins started along c. All the others leave it out.", "In our tests on oxides, the gap in r²SCAN with a U missed measured ones by 0.5 eV on average, and was about as often too wide as too narrow."], "caution": "Some of these results are doubtful; see the notes after them.", "values": {"magnetic_order": "ferromagnetic", "kind_of_order_is_decided_in_this_method": false, "net_moment_μB_per_formula_unit": 3.0, "magnetisation_T": 0.34, "site_moments_μB": {"Cr": 2.46}, "with_spin_orbit": {"sizes_of_spin_moments_μB": {"Cr": 2.46}, "net_spin_moment_μB_per_formula_unit": 3.0}, "without_it_on_the_same_k_points": {"sizes_of_spin_moments_μB": {"Cr": 2.46}, "net_spin_moment_μB_per_formula_unit": 3.0}, "list_of_orders": [{"order": "spins opposed in none of the Cr–Cr pairs at 3.80 Å, all at 5.16 Å and none at 5.23 Å", "energy_meV_per_magnetic_atom": -0.2}, {"order": "parallel spins", "energy_meV_per_magnetic_atom": 0}, {"order": "spins opposed in none of the Cr–Cr pairs at 3.80 Å, half at 5.16 Å and half at 5.23 Å", "energy_meV_per_magnetic_atom": 0.2}, {"order": "spins opposed in none of the Cr–Cr pairs at 3.80 Å, none at 5.16 Å and all at 5.23 Å", "energy_meV_per_magnetic_atom": 0.6}, {"order": "spins opposed in all of the Cr–Cr pairs at 3.80 Å, none at 5.16 Å and none at 5.23 Å", "energy_meV_per_magnetic_atom": 4.8}]}, "structure": {"cell": {"a": 5.16, "b": 7.596, "c": 5.227, "beta": 90.01}, "sites": [["Zn", "2e", 0.0116, 0.25, 0.4462], ["Zn", "2e", 0.518, 0.25, 0.9798], ["Cr", "2a", 0, 0, 0], ["Sb", "2d", 0.5, 0, 0.5], ["O", "2e", 0.6293, 0.25, 0.5761], ["O", "2e", 0.8866, 0.25, 0.0773], ["O", "4f", 0.1792, 0.0665, 0.6765], ["O", "4f", 0.3284, 0.0666, 0.1811]], "relaxed_in": "r²SCAN+U (U = 1 eV on Cr)", "starting_structure": "a calculated one from the Alexandria database"}, "ground_state": {"method": "r²SCAN+U", "program": "dft", "energy_above_hull_meV_per_atom": 93}, "notes_on_the_results": {"notes": ["By their coarse meshes of k-points, the list's energies can be several meV off.", "The magnetic order is undecided, since the lowest states are too close to rank with confidence. One of them has opposed spins and no net moment, and the values are for another.", "No state is clearly lower than this one, of those found from 16 collinear starts. The list's distances and energies, per Cr, are from rougher runs with fewer k-points, on the structure relaxed from parallel spins. With the full k-points, and relaxed only where that promised a gain, the best other state lies 0.2 meV per Cr lower. That is so slight that parallel spins are shown by convention. The gap depends on the order: in r²SCAN+U and on the same k-points, another state, with opposed spins and no net moment, has a gap that is 0.08 eV wider. The list leaves out further states, from +0.7 up."]}}